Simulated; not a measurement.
{"formula": "Ba3PtAl10O20", "space_group": "C2/m", "property": "band gap", "method": {"name": "HSE06, without phonons or spin–orbit coupling, but for the values that name the coupling", "program": "dft", "known_error": "We have no test on such crystals, and in our tests on nine compounds of Pd, Pt or Ir without moments, none an oxide, fluoride or chloride, HSE06 missed the measured gap by 0.3 eV on average, either way."}, "notes": ["If this gap lies between the filled and the empty d levels of Pt, excitations within that shell can absorb light far below it.", "The change that spin–orbit coupling makes to the gap is from HSE06 made self-consistent with it.", "Coordinates of k are in the reciprocal axes of the conventional cell."], "structure": {"cell": {"a": 15.602, "b": 11.342, "c": 5.053, "beta": 108.05}, "sites": [["Ba", "2a", 0, 0, 0], ["Ba", "4i", 0.2771, 0, 0.2565], ["Pt", "2b", 0, 0.5, 0], ["Al", "4h", 0, 0.3642, 0.5], ["Al", "8j", 0.1358, 0.2862, 0.1639], ["Al", "8j", 0.1471, 0.1399, 0.6602], ["O", "4i", 0.1068, 0, 0.5323], ["O", "4i", 0.4361, 0, 0.5933], ["O", "8j", 0.0702, 0.3741, 0.8804], ["O", "8j", 0.0856, 0.2549, 0.4328], ["O", "8j", 0.1382, 0.1515, 0.9976], ["O", "8j", 0.2385, 0.3562, 0.3082]], "relaxed_in": "r²SCAN", "starting_structure": "a guess, made by putting other elements into another crystal's structure, and relaxing or resizing it with learned potentials"}, "values": {"band_gap_eV": 4.63, "gap_type": "indirect", "valence_top_at": "zone-boundary point k = (0, 0, 0.5)", "conduction_bottom_at": "zone-boundary point k = (1, 0, −0.5)", "least_direct_gap_eV": 4.66, "least_direct_gap_at": "zone-boundary point k = (0, 0, 0.5)", "band_gap_with_spin_orbit_eV": 4.65, "gap_type_with_spin_orbit": "indirect, but nearly direct", "least_direct_gap_with_spin_orbit_eV": 4.68}, "ground_state": {"method": "r²SCAN", "program": "dft", "energy_above_hull_meV_per_atom": 0, "band_gap_eV": 3.22, "band_gap_with_spin_orbit_eV": 3.22, "magnetic_order": "none"}, "run_times": {"this_property": ["HSE06 single point with band energies, 2 runs (34 atoms, 12 k-points): 29 s (bands at 2 k-points) and 30 s (bands at 3 k-points) on 16 vCPUs (AMD EPYC).", "HSE06+SOC single point with band energies (34 atoms, 12 k-points, bands at 2 k-points): 2.3 min on 32 vCPUs (AMD EPYC).", "Together these used 88 vCPU-minutes."]}}